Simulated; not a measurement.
{"formula": "La3AgSnS7", "space_group": "P6_3", "property": "second-order optical susceptibility", "method": {"name": "r²SCAN perturbation theory to third order, for the electrons at low frequency with the ions held", "program": "The DFT code, with our own scripts for the figures over directions", "known_error": "In our tests on 17 crystals with gaps over 1.5 eV in r²SCAN, a main entry was typically 15% from the one measured with infrared light and at worst 3 times it, in NaNO₂, and small entries were far rougher."}, "notes": ["The response has local fields but no excitons, and keeps r²SCAN's own gap, which is about 2.4 eV on its k-mesh, though a mesh can miss the band edges.", "d is half of χ⁽²⁾, in Voigt's notation with x along a and z along c. Symmetry, and Kleinman's at low frequency, gives the entries that aren't listed, and all change sign in the inverted crystal.", "A powder's d is Kurtz and Perry's root mean square over orientations, which ignores phase matching. The largest d is a size, without its sign.", "Where a cation has a lone pair, as Pb, Bi and Sn can, r²SCAN can greatly overstate the polar distortion, as it did in PbTiO₃ and Sn₂P₂S₆.", "The values leave out spin–orbit coupling.", "The remaining notes are on the crystal's structure and ground state.", "r²SCAN puts Cu's and Ag's filled d levels too high, so such a compound's gap is typically 0.6 to 1.1 eV too narrow, and can close."], "values": {"powder_d_pm_per_V": 5.87, "largest_d_with_pump_and_harmonic_polarised_alike_pm_per_V": 6.6, "light_polarised_for_that_d": "at θ = 58° from z, at any φ", "d_pm_per_V": {"d31": 6.27, "d33": -3.79}, "refractive_indices_for_light_polarised": {"across c": 2.614, "along c": 2.603}, "miller_ratio_pm_per_V": 0.03}, "structure": {"cell": {"a": 10.486, "c": 6.049}, "sites": [["Ag", "2a", 0, 0, 0], ["La", "6c", 0.1311, 0.359, 0.0654], ["Sn", "2b", "1/3", "2/3", 0.6435], ["S", "2b", "1/3", "2/3", 0.2541], ["S", "6c", 0.0953, 0.5788, 0.8108], ["S", "6c", 0.1003, 0.2664, 0.5392]], "relaxed_in": "r²SCAN", "starting_structure": "a calculated one from the Materials Project"}, "ground_state": {"method": "r²SCAN", "program": "dft", "energy_above_hull_meV_per_atom": 0, "magnetic_order": "none"}, "notes_on_the_results": {"notes": ["Miller's ratio is the powder's d over the cube of the mean linear susceptibility. The run bounds its own numerical error at 0.01 pm/V in an entry of d."]}, "run_times": {"this_property": ["r²SCAN DFPT Raman tensors and χ⁽²⁾ with their ground state (24 atoms, 36 k-points, further k-points of its own for the field's response): 6.0 min on 16 vCPUs (AMD EPYC)."]}}